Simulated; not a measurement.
{"formula": "Li2Mn3CrO8", "space_group": "C2/m", "property": "electric field gradients and quadrupole couplings", "method": {"name": "r²SCAN+U (U = 1.7 eV on Mn and 1 eV on Cr)", "program": "dft", "known_error": "In our tests on 74 crystals, none a known magnet or with a U, 83 quadrupole couplings lay typically 10% from the measured ones, but small ones can be far off, and in four salts with nearly degenerate d orbitals Fe's Mössbauer splittings were mostly 1.6 to 3 times too large."}, "notes": ["The gradients are for atoms at rest. Vzz is the tensor's principal value of largest size. A coupling is the size of eQVzz/h, for the isotope's tabulated quadrupole moment Q (Stone, IAEA, INDC(NDS)-0833, 2021). A site's number counts its element's sites in the structure's order.", "The gradients are those of the magnetic state, whose order, uneven filling of the orbitals or slight distortion can give a site a gradient or an asymmetry that the structure's symmetry forbids. Where it makes a site's atoms differ, the largest is given. An NQR line leaves out the hyperfine field of that order, which would split it.", "The remaining notes are on the crystal's structure and ground state.", "In our tests on oxides, the gap in r²SCAN with a U missed measured ones by 0.5 eV on average, and was about as often too wide as too narrow.", "r²SCAN+U can choose the wrong magnetic order, or give one to a crystal that really has none."], "caution": "Some of these results are doubtful; see the notes after them.", "values": {"sites": {"Li": {"Vzz_1e21_V_per_m2": -0.031, "asymmetry": 0.1, "isotope": "7Li", "quadrupole_coupling_size_MHz": 0.03, "highest_NQR_line_MHz": 0.015}, "Mn1": {"Vzz_1e21_V_per_m2": -2.93, "asymmetry": 0.5, "Vzz_axis": "at 65° to its shortest bond (to O)", "isotope": "55Mn", "quadrupole_coupling_size_MHz": 23.4, "highest_NQR_line_MHz": 6.72}, "Mn2": {"Vzz_1e21_V_per_m2": 2.49, "asymmetry": 0.78, "Vzz_axis": "at 81° to its shortest bond (to O)", "isotope": "55Mn", "quadrupole_coupling_size_MHz": 19.8, "highest_NQR_line_MHz": 5.44}, "Cr": {"Vzz_1e21_V_per_m2": -1.73, "asymmetry": 0.93, "isotope": "53Cr", "quadrupole_coupling_size_MHz": 6.29, "highest_NQR_line_MHz": 3.56}, "O1": {"Vzz_1e21_V_per_m2": -4.1, "asymmetry": 0.56, "isotope": "17O", "quadrupole_coupling_size_MHz": 2.54, "highest_NQR_line_MHz": 0.723}, "O2": {"Vzz_1e21_V_per_m2": -6.74, "asymmetry": 0.46, "isotope": "17O", "quadrupole_coupling_size_MHz": 4.17, "highest_NQR_line_MHz": 1.21}, "O3": {"Vzz_1e21_V_per_m2": 4.21, "asymmetry": 0.81, "isotope": "17O", "quadrupole_coupling_size_MHz": 2.61, "highest_NQR_line_MHz": 0.711}}}, "structure": {"cell": {"a": 10.078, "b": 5.715, "c": 5.781, "beta": 123.14}, "sites": [["Li", "4i", 0.3865, 0, 0.133], ["Mn", "2a", 0, 0, 0], ["Mn", "4f", 0.25, 0.25, 0.5], ["Cr", "2c", 0, 0, 0.5], ["O", "4i", 0.2367, 0, 0.71], ["O", "4i", 0.2592, 0, 0.2929], ["O", "8j", 0.024, 0.2283, 0.2667]], "relaxed_in": "r²SCAN+U (U = 1.7 eV on Mn and 1 eV on Cr)", "starting_structure": "a guess, made by putting other elements into another crystal's structure, and relaxing or resizing it with learned potentials"}, "ground_state": {"method": "r²SCAN+U", "program": "dft", "energy_above_hull_meV_per_atom": 0, "magnetic_order": "ferrimagnetic"}, "notes_on_the_results": {"notes": ["By Löwdin's projections, Mn1's d orbitals hold 5.05 electrons, and dxy + dx²−y² − (dxz + dyz)/2 − dz² is −0.21, with z along the axis of Vzz; Mn2's d orbitals hold 4.97 electrons, and dxy + dx²−y² − (dxz + dyz)/2 − dz² is +0.03, with z along the axis of Vzz. These counts move charge from anions to cations, so they compare only between sites with like neighbours, and to about 0.03 electron. A positive imbalance makes Vzz more positive, but uneven p orbitals, which aren't counted, often outweigh it.", "Where the asymmetry is near 1, Vzz's sign and axis say little.", "The remaining notes are on the crystal's structure and ground state.", "In rougher runs, whose k-points may differ, another magnetic order lies only 3.6 meV per Mn or Cr atom above the one that is given, and has a gap in r²SCAN+U that is about 0.4 eV wider.", "The electrons with a U may settle in several states, and this is the lowest that a search found in this cell."]}, "run_times": {"this_property": ["r²SCAN+U single point with electric field gradients (14 atoms, 320 k-points, spin-polarised): 40 s on 16 vCPUs (Intel Xeon).", "r²SCAN+U single point (14 atoms, 320 k-points, spin-polarised): 90 s on 16 vCPUs (Intel Xeon).", "Together these used 35 vCPU-minutes."]}}